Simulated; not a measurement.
{"formula": "Ta3Cr3C", "space_group": "Fd-3m", "property": "electric field gradients and quadrupole couplings", "method": {"name": "r²SCAN", "program": "dft", "known_error": "In our tests on 74 crystals, 83 quadrupole couplings of various elements lay typically 10% from the measured ones, and within 25% four times in five, though small ones can be far off."}, "notes": ["The gradients are for atoms at rest. Vzz is the tensor's principal value of largest size. A coupling is the size of eQVzz/h, for the isotope's tabulated quadrupole moment Q (Stone, IAEA, INDC(NDS)-0833, 2021). A site's number counts its element's sites in the structure's order.", "Spin–orbit coupling is left out, which can move the gradients at and beside Ta. In our tests it moved some heavy elements' by next to nothing, and Bi's in Bi₂Se₃ by over half.", "The remaining notes are on the crystal's structure and ground state.", "r²SCAN puts the magnetic metals Cr, Fe and Co too low in energy beside many of their compounds, so one that has been made can seem unstable, most of all where that element is among its competing phases."], "caution": "Some of these results are doubtful; see the notes after them.", "structure": {"origin_choice": 2, "cell": {"a": 11.453}, "sites": [["Ta", "48f", 0.4326, 0.125, 0.125], ["Cr", "16c", 0, 0, 0], ["Cr", "32e", 0.2038, 0.2038, 0.2038], ["C", "16d", 0.5, 0.5, 0.5]], "relaxed_in": "r²SCAN", "starting_structure": "a guess, made by putting other elements into a known structure and scaling its cell"}, "values": {"sites": {"Ta": {"Vzz_1e21_V_per_m2": -17.5, "asymmetry": 0.66, "isotope": "181Ta", "quadrupole_coupling_size_MHz": 1338, "highest_NQR_line_MHz": 274}, "Cr1": {"Vzz_1e21_V_per_m2": -0.85, "asymmetry": 0.0, "Vzz_axis": "along ⟨111⟩", "isotope": "53Cr", "quadrupole_coupling_size_MHz": 3.07, "highest_NQR_line_MHz": 1.54}, "Cr2": {"Vzz_1e21_V_per_m2": -3.51, "asymmetry": 0.0, "Vzz_axis": "along ⟨111⟩", "isotope": "53Cr", "quadrupole_coupling_size_MHz": 12.7, "highest_NQR_line_MHz": 6.36}, "C": {"Vzz_1e21_V_per_m2": -0.1, "asymmetry": 0.0}}}, "ground_state": {"method": "r²SCAN", "program": "dft", "energy_above_hull_meV_per_atom": 92, "magnetic_order": "none"}, "notes_on_the_results": {"notes": ["By Löwdin's projections, Cr1's d orbitals hold 5.21 electrons, and dxy + dx²−y² − (dxz + dyz)/2 − dz² is −0.08, with z along the axis of Vzz; Cr2's d orbitals hold 5.20 electrons, and dxy + dx²−y² − (dxz + dyz)/2 − dz² is −0.11, with z along the axis of Vzz. These counts move charge from anions to cations, so they compare only between sites with like neighbours, and to about 0.03 electron. A positive imbalance makes Vzz more positive, but uneven p orbitals, which aren't counted, often outweigh it.", "At Ta and C, a coarser mesh of k-points may change the gradient by up to a quarter, or by 0.04 × 10²¹ V/m² where it is small."]}, "run_times": {"this_property": ["r²SCAN single point with electric field gradients (28 atoms, 7×7×7 k-mesh): 15 s on 16 vCPUs (AMD EPYC).", "r²SCAN single point with electric field gradients (28 atoms, 5×5×5 k-mesh): 20 s on 4 vCPUs (AMD EPYC).", "r²SCAN single point (28 atoms, 6×6×6 k-mesh): 59 s on 4 vCPUs (AMD EPYC).", "Together these used 9.3 vCPU-minutes."]}}